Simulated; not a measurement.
{"formula": "Lu2Si2O7", "space_group": "C2/m", "property": "point defect", "of": {"defect": "Cl on O's site", "site": ["O", "8j", 0.2362, 0.1515, 0.2197]}, "method": {"name": "HSE06 supercell at one k-point, with the atoms relaxed from where r²SCAN left them after a search in PBEsol, and corrected for its size, with r²SCAN's changes of energy in a larger supercell of 132 atoms", "program": "VASP 6.6.1, with our DFT code for the band gap and the permittivities, and pydefect 0.10.1 for the correction", "known_error": "Twenty donors' levels were 0.13 eV from measured ones on average, but the eight deeper than 0.1 eV were 0.3 off and the worst 1.2; those tests had no larger supercell and no relaxation in the hybrid."}, "notes": ["Only the nearest neighbours are listed, so longer bonds may be left out. An element's sites are numbered in the order in which the structure lists them.", "The remaining notes are on the crystal's structure and ground state.", "The gap in r²SCAN is typically 20 to 30% too narrow, by our tests."], "caution": "Some of these results are doubtful; see the notes after them.", "structure": {"cell": {"a": 6.758, "b": 8.831, "c": 4.727, "beta": 102.09}, "sites": [["Lu", "4g", 0, 0.3076, 0], ["Si", "4i", 0.22, 0, 0.4113], ["O", "2c", 0, 0, 0.5], ["O", "4i", 0.3846, 0, 0.7153], ["O", "8j", 0.2362, 0.1515, 0.2197]], "relaxed_in": "r²SCAN", "starting_structure": "a measured one from the Crystallography Open Database"}, "values": {"host_band_gap_eV": 6.54, "stable_charges": [1, -1], "transition_levels": [{"charges": "+1/-1", "above_valence_band_eV": 5.0, "below_conduction_band_eV": 1.54}]}, "ground_state": {"method": "r²SCAN", "program": "our DFT code", "energy_above_hull_meV_per_atom": 0, "magnetic_order": "none"}, "notes_on_the_results": {"notes": ["Charges from +1 to −1 were calculated, in a supercell of 66 atoms whose images lie 9.5 Å apart. There, at one mean-value k-point, away from Γ, VASP relaxed 27 defect structures with PBEsol, and then, with r²SCAN, the best at each charge that the defect held. A relaxation stops, often at its first step in the second functional, once it is predicted to gain under 4 meV more in the first or 8 meV in the second, and that gain is counted. One that runs out of steps may have up to 50 meV left. The size correction (after Kumagai and Oba) uses a static permittivity of 7.8 to 9.3 by axis. Each of three sites of O had its own search through the charges. The numbers here are for the site O3, on which the defect costs least in r²SCAN, to within 0.05 eV, at a charge of −1.", "VASP then relaxed the perfect cell and three of the defect's structures in HSE06, on the same lattice. The perfect cell's atoms moved by up to 0.01 Å, which gained 0.01 eV, and the defect's structures were given the same moves beforehand. The valence-band top is the perfect cell's highest level, moved by r²SCAN's step from its k-point to the true top, and the gap of 6.5 eV is HSE06's by our DFT code.", "With r²SCAN, VASP also relaxed the states that are stable or nearly so in a larger supercell, of 132 atoms whose images lie 12.6 Å apart, and corrected them likewise. That changed their energies by +0.06 eV at +1, −0.01 eV at 0 and 0.00 eV at −1. HSE06 wasn't run in that cell, and its energies at those charges are given the same changes.", "As the Fermi level rises through the gap, the defect's charge goes from +1 to −1. (+1/−1) lies 5.00 eV above the valence-band top and 1.54 eV below the conduction-band bottom. It takes more than one electron at once (negative U), and there the charge 0 lies 0.38 eV higher.", "Counting from the valence-band top, the study from r²SCAN's energies, in the same gap, has (+1/−1) at 4.90 eV.", "At a charge of +1, it has 1 Si at 2.11 Å and 2 Lu at 2.55 to 2.69 Å, where O had 1 Si at 1.63 Å and 2 Lu at 2.20 to 2.28 Å, and lies 0.3 Å off the site. At a charge of −1, it has 3 Lu at 2.49 to 2.95 Å, 6 O at 2.75 to 3.01 Å and 1 Si at 3.03 Å, where O had 1 Si at 1.63 Å, 2 Lu at 2.20 to 2.28 Å and 4 O at 2.64 to 2.86 Å (of which 1 Si is now 3.09 Å away), and lies 0.8 Å off the site, and one Si atom has moved 1.2 Å away from the defect's site.", "The defect's own relaxation in HSE06 gained 0.02 eV at +1, 0.02 eV at 0 and 0.03 eV at −1.", "The following capture's numbers are only for information, and aren't settled, since one of its two states isn't counted as stable. At a charge of −1 the defect can capture a hole from the valence-band top, which frees 4.61 eV. The atoms then move, by 4.1 amu^½ Å in mass-weighted distance, and give 1.51 eV to phonons, so the emission peaks at 3.11 eV. Of that relaxation, 0.36 eV is the correction for the cell's size, mostly for the ions' polarisation beyond it. The motion and its forces are only those within the cell. By the forces that set off that motion, the phonons' mean energy is 70 meV, and so the Huang–Rhys factor is 21. That makes the band 0.76 eV wide at half its height in the cold, and 0.82 eV at 300 K. The two states' parabolas cross 1.6 eV up, which is the classical barrier to capture without light. Any error in HSE06's gap passes into these energies. This capture is at the level (0/−1), 4.61 eV above the valence-band top and 1.92 eV below the conduction-band bottom. That isn't among the levels above, since the state at a charge of 0 misses being stable by 0.38 eV where it comes nearest. In that state, with one unpaired electron and 39% of the atoms' spin on one Si, it has 2 Lu at 2.51 to 2.54 Å, 6 O at 2.76 to 3.02 Å and 1 Si at 2.83 Å, where O had 1 Si at 1.63 Å, 2 Lu at 2.20 to 2.28 Å and 4 O at 2.64 to 2.86 Å, and lies 0.7 Å off the site, and one Si atom has moved 1.1 Å away from the defect's site.", "The levels on the other sites are only for information, and are from r²SCAN's energies in the first supercell, counted from HSE06's valence-band top. On O1 it costs 0.41 eV less in mid-gap, and has (+1/0) at 5.86 eV; (0/−1) unsettled at 5.87 eV. On O2 it costs 0.58 eV more in mid-gap, and has (+1/−1) at 5.21 eV.", "HSE06 often makes so wide a gap too narrow, by a few tenths of an eV or, in the widest, by over 2 eV, so levels may lie further from one edge or both than is given, and one just inside the true gap may be missed."]}, "run_times": {"this_property": ["Our DFT code, r²SCAN single point (11 atoms, 75 k-points): 6 s on 4 vCPUs (Intel Xeon 6975P-C).", "Our DFT code, HSE06 single point with band energies (11 atoms, 36 k-points, bands at 4 k-points): 41 s on 16 vCPUs (AMD EPYC).", "Our DFT code, r²SCAN single point with band energies (11 atoms, 144 k-points, bands at 4 k-points): 12 s on 4 vCPUs (AMD EPYC).", "Our DFT code, r²SCAN DFPT Γ-point phonons, permittivity and Born charges with their ground state (11 atoms, 75 k-points, further k-points of its own for the field's response): 27 s on 16 vCPUs (AMD EPYC).", "pydefect, finite-size charge corrections, 34 runs: 2 to 4 s each on 4 vCPUs, summing to 83 s.", "Its runs, timed or not, include those on the perfect crystal, and the semilocal search for the defect's structures."]}}